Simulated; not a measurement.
{"formula": "Li2MnHfO4", "space_group": "I-4m2", "property": "magnetic ground state among collinear orders", "method": {"name": "r²SCAN+U (U = 1.7 eV on Mn)", "program": "dft", "known_error": "On oxides and halides with a U in our tests, it told rightly whether a magnet has a net moment or is an antiferromagnet in 158 of 184, missed measured ordered moments by 0.3 μB on average, and gave an order to 10 of 11 that really have none. Its competing phases and elements may have used any of our builds. Put on one zero, their energies agreed within 0.13 meV per atom in nine of ten, but about one magnetic run in fifty ended in another state."}, "notes": ["The moments are spins alone, and a site's is that within a sphere whose radius is about 0.4 of its atom's shortest bond.", "A label such as O1 counts that element's sites, in the structure's order.", "The values with spin–orbit coupling rest on a further run, with no atom moved and the spins started along c. All the others leave it out.", "In our tests on oxides of divalent Mn or Ni, the gap in r²SCAN with a U was mostly too narrow, by up to 1.8 eV."], "caution": "Some of these results are doubtful; see the notes after them.", "values": {"magnetic_order": "antiferromagnetic", "kind_of_order_is_decided_in_this_method": true, "net_moment_μB_per_formula_unit": 0.0, "site_moments_μB": {"Mn": [4.14, -4.14], "O1": [0.04, -0.04]}, "with_spin_orbit": {"sizes_of_spin_moments_μB": {"Mn": 4.14}}, "without_it_on_the_same_k_points": {"sizes_of_spin_moments_μB": {"Mn": 4.14}}, "list_of_orders": [{"order": "the ground state's order (spins opposed in all of the Mn–Mn pairs at 4.21 Å and half at 5.59 Å)", "energy_meV_per_magnetic_atom": -46}, {"order": "spins opposed in half of the Mn–Mn pairs at 4.21 Å and half at 5.59 Å", "energy_meV_per_magnetic_atom": -24}, {"order": "parallel spins", "energy_meV_per_magnetic_atom": 0}, {"order": "spins opposed in none of the Mn–Mn pairs at 4.21 Å and all at 5.59 Å", "energy_meV_per_magnetic_atom": 0.3}]}, "structure": {"cell": {"a": 4.204, "c": 9.423}, "sites": [["Li", "2a", 0, 0, 0], ["Li", "2c", 0, 0.5, 0.25], ["Mn", "2b", 0, 0, 0.5], ["Hf", "2d", 0, 0.5, 0.75], ["O", "4e", 0, 0, 0.2522], ["O", "4f", 0, 0.5, 0.5307]], "relaxed_in": "r²SCAN+U (U = 1.7 eV on Mn)", "starting_structure": "a calculated one from the Alexandria database"}, "ground_state": {"method": "r²SCAN+U", "program": "dft", "energy_above_hull_meV_per_atom": 21}, "notes_on_the_results": {"notes": ["By their coarse meshes of k-points, the list's energies can be several meV off.", "Spins are opposed in all of the Mn–Mn pairs at 4.20 Å and in half at 5.57 Å. The spins form alternating (110) layers, 3.0 Å apart. The pairs that O bridges at over 140° are Mn–O–Mn at 4.20 Å (164°), all opposed.", "This is the lowest state found from four collinear starts. The list's distances and energies, per Mn, are from rougher runs with fewer k-points, on the structure relaxed from parallel spins. With the two compared states relaxed and with the full k-points, this state lies 47 meV per Mn below parallel spins."]}}